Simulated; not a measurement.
{"material": "amorphous SiO₂/largely crystalline HfO₂ with an oxide layer of 50% Pr and 50% Zr", "family": "dipole layers between amorphous silica and largely crystalline hafnia", "design": {"dopant": "Zr", "codopant": "Pr", "share": 50}, "added_cations_1e14_per_cm2": {"Pr": 3.63, "Zr": 3.63}, "method": "Learned potentials made this structure. NEP89 quenched the two films, and PET-MAD relaxed them, and then, with every mass set to 25 u, melted the middle of the stack at 5000 K, held it at 3200 K for 4.5 ps, cooled it to 1400 K in 9 ps and then to 100 K, and relaxed it. r²SCAN in our DFT code at 500 eV (PAW, Γ point, dipole correction) then relaxed it for up to 12 steps, towards 0.12 eV/Å. Atoms tagged 0 stayed where the potentials put them, and those tagged 2 moved as one body. The undoped stacks' and crystalline oxides' values were calculated beforehand in our DFT code, with the same PAW files. A threshold shift is the vacuum step of a blank, which is the same stack with a layer of HfO₂, less this stack's. The learned potential is poor for open 4f shells, so it melted La in place of Pr, and only the DFT relaxation tells the two apart. There Pr is trivalent, with its 4f electrons held in the core, so their levels are left out of the gap.", "check_against_measurements": "This method missed its check: for six elements, differences between mean shifts were 0.32 V off, where 0.25 was allowed and predicting no change gives 0.44. That supports a large change's direction, and not its size. The other quantities are unchecked. No measured shift was compared for Pr. No measured shift was compared for Zr.", "limits": "There is no silicon channel, gate metal or fixed charge, and the layer was put at the interface by hand. The potentials have no explicit long-range electrostatics. PET-MAD's energies favour large dipoles more than r²SCAN's do, so it probably exaggerates differences between layers. The slab's free faces can set its gap. The melt's height is fixed by an assumed volume for each oxide, which the added thickness mostly repeats.", "note": "This is one small glass. Its step scatters from glass to glass by 0.6 to 1.2 V, depending on the layer, so only the mean of many is a prediction. A state's shares are as our DFT code divides it among the atoms, and another division would give other shares.", "caution": "Some of these results are doubtful; see the notes after them.", "zero_of_the_shifts": "The blank only adds HfO₂ to HfO₂, which should shift nothing, yet its vacuum step lies 0.26 ± 0.05 V from that of the stack with no layer, for an unknown cause. So the zero of these shifts is unsure by about that much, and those from the blank were mostly more negative than the measured ones.", "threshold_shift_of_all_cells_V": {"mean": -0.477, "standard_error": 0.066, "cells": 127, "mean_from_the_stack_with_no_layer": -0.214}, "r2SCAN": {"vacuum_step_hafnia_less_silica_eV": -0.593, "slab_gap_eV": 4.253, "highest_filled_state_shares": {"O": 0.95, "Si": 0.0, "Hf": 0.05, "Zr": 0.0, "Pr": 0.0}, "lowest_empty_state_shares": {"O": 0.4, "Si": 0.01, "Hf": 0.1, "Zr": 0.37, "Pr": 0.13}, "threshold_shift_V": -0.796, "largest_force_left_eV_per_angstrom": 0.056, "dopants": {"Pr": {"effective_coordination_number": 5.81, "oxygen_bond_angstrom": 2.433, "share_of_its_oxygens_on_Si": 0.36, "share_of_its_oxygens_on_Hf": 0.64}, "Zr": {"effective_coordination_number": 4.55, "oxygen_bond_angstrom": 2.031, "share_of_its_oxygens_on_Si": 0.44, "share_of_its_oxygens_on_Hf": 0.5}}, "Si_O_Si_bridges": 42, "oxygens_on_one_Si": 12, "O_O_bonds": 0}, "structure_from_the_learned_potentials": {"cell_angstrom": [10.5, 10.5, 29.0], "elements": "O O O Si O O Si Si O O O O O O Si O O Si Si O O O Si O O Si Si Si Si O O O Si Si O O O O O O O O O Si O Si O O O O O O Si Si Si O Si O Si O Si O O Si O Si Si O O O O O O O Hf O O O Hf O O O Hf O O O O Hf Hf Hf O Hf Hf Hf O Hf Hf O Hf O Hf Hf O O O Hf Hf O O O O O Hf O O O Hf O O O Hf Hf O Hf O Hf Hf O O O O O O O O O Hf O O O O O O O O Zr O O O O Pr O Zr O O O O Zr Pr Pr O O Zr Pr O O", "tags": "0010101110110011100001100000111101010111100011001100110001111111000011002121222112111212221121211121112122122111121222122221211111122211222212121111111111111111111111", "positions_angstrom": [[1.993, 1.491, 8.711], [4.124, 2.274, 7.314], [0.747, 0.028, 11.241], [9.264, 4.665, 5.79], [9.026, 9.339, 10.222], [5.684, 2.677, 5.283], [5.087, 10.025, 9.386], [2.352, 3.624, 11.116], [8.044, 1.215, 9.828], [8.797, 4.752, 7.345], [7.732, 2.18, 14.304], [0.478, 5.701, 9.403], [2.145, 7.383, 7.775], [10.11, 0.345, 8.467], [3.702, 9.058, 11.874], [5.083, 1.702, 13.574], [3.184, 3.548, 9.697], [0.971, 0.713, 7.704], [4.201, 2.12, 5.709], [4.209, 0.537, 5.347], [8.827, 8.846, 5.8], [2.374, 1.377, 15.517], [8.664, 10.465, 9.047], [0.707, 1.694, 6.421], [6.186, 9.282, 5.779], [2.077, 8.446, 6.542], [9.853, 7.606, 6.11], [4.667, 9.713, 6.167], [0.89, 0.687, 15.083], [10.052, 8.413, 12.403], [6.504, 5.922, 11.581], [6.873, 4.68, 9.243], [0.854, 7.152, 8.739], [7.218, 4.709, 10.872], [7.365, 2.613, 7.414], [2.861, 4.884, 12.024], [4.688, 10.034, 7.756], [2.491, 2.146, 11.792], [8.861, 5.049, 11.104], [0.857, 8.218, 9.964], [4.273, 6.377, 13.83], [10.065, 7.369, 7.736], [2.804, 2.816, 5.136], [7.881, 3.848, 8.331], [6.265, 9.043, 9.868], [6.774, 1.566, 10.755], [1.689, 9.894, 7.146], [1.978, 3.761, 7.413], [6.845, 3.134, 11.249], [3.802, 9.601, 10.345], [3.549, 8.567, 5.866], [7.71, 10.076, 7.803], [1.701, 0.831, 12.289], [10.091, 4.517, 10.124], [2.926, 2.761, 8.281], [8.186, 3.61, 5.117], [1.425, 3.113, 6.027], [2.859, 10.229, 12.744], [6.622, 1.211, 13.608], [7.03, 0.681, 12.113], [2.96, 6.288, 12.89], [5.466, 1.077, 9.911], [0.751, 1.314, 13.547], [10.483, 9.112, 10.995], [9.304, 6.249, 5.373], [7.235, 2.443, 5.791], [7.643, 9.903, 6.192], [7.726, 0.898, 5.501], [9.223, 3.446, 9.256], [0.724, 3.746, 10.981], [0.268, 4.088, 5.457], [0.856, 7.983, 5.558], [8.184, 4.813, 23.83], [9.261, 8.324, 20.079], [1.639, 3.06, 23.454], [5.13, 1.39, 16.463], [8.181, 1.314, 23.826], [0.168, 10.062, 22.069], [9.554, 8.311, 22.356], [6.712, 1.276, 20.041], [6.62, 2.696, 18.013], [0.166, 3.063, 22.067], [5.086, 8.412, 18.31], [6.705, 8.116, 19.559], [9.286, 4.813, 20.16], [2.891, 10.068, 21.871], [4.045, 8.334, 20.184], [1.64, 10.062, 23.457], [1.64, 6.56, 23.45], [6.891, 6.561, 23.458], [1.443, 4.812, 19.861], [2.664, 3.113, 19.835], [4.306, 8.313, 22.353], [2.517, 10.002, 19.783], [2.934, 8.313, 23.823], [7.791, 10.032, 19.737], [7.913, 6.475, 19.805], [6.422, 10.15, 18.095], [6.887, 3.061, 23.455], [8.935, 6.456, 18.058], [7.821, 3.056, 19.682], [0.03, 4.78, 18.389], [0.491, 1.312, 23.883], [6.175, 7.307, 16.674], [2.934, 4.811, 23.821], [9.554, 1.312, 22.355], [0.017, 1.268, 18.583], [5.743, 8.315, 23.883], [5.416, 3.06, 22.065], [3.772, 2.922, 18.122], [9.257, 1.283, 20.207], [3.923, 4.785, 20.235], [5.162, 1.299, 18.575], [2.893, 6.563, 21.867], [9.8, 8.096, 16.251], [5.419, 6.563, 22.068], [4.301, 1.311, 22.355], [0.493, 4.814, 23.88], [4.015, 6.692, 18.18], [8.142, 10.062, 21.872], [6.889, 10.062, 23.455], [9.552, 4.812, 22.356], [8.184, 8.312, 23.828], [8.145, 6.852, 15.983], [0.493, 8.309, 23.881], [2.677, 6.52, 19.698], [10.486, 8.288, 18.349], [1.072, 10.028, 18.178], [7.704, 4.904, 16.021], [9.22, 2.98, 18.204], [6.78, 4.886, 19.487], [8.141, 6.562, 21.872], [0.168, 6.561, 22.061], [5.742, 4.811, 23.88], [1.249, 2.973, 18.243], [9.437, 6.224, 14.472], [4.305, 4.811, 22.351], [5.74, 1.311, 23.881], [2.887, 3.057, 21.868], [2.933, 1.313, 23.831], [3.677, 4.469, 15.938], [8.138, 3.065, 21.871], [1.065, 6.566, 18.144], [5.42, 10.063, 22.062], [1.485, 8.256, 19.908], [2.346, 3.284, 16.47], [3.886, 10.092, 18.303], [6.513, 10.428, 14.654], [10.297, 1.34, 16.089], [7.268, 7.686, 14.263], [5.435, 4.757, 17.394], [1.651, 6.536, 13.83], [4.293, 0.507, 15.017], [2.964, 7.603, 11.884], [5.083, 8.854, 12.728], [9.029, 10.241, 18.157], [3.996, 1.378, 20.25], [5.331, 7.824, 14.674], [9.35, 3.952, 14.757], [7.698, 0.978, 16.458], [0.572, 4.352, 16.289], [4.219, 9.104, 15.659], [0.217, 7.796, 14.309], [7.216, 8.107, 11.724], [1.467, 1.274, 20.022], [0.996, 9.609, 14.876]]}, "structure_after_r2SCAN": {"cell_angstrom": [10.5, 10.5, 29.0], "elements": "O O O Si O O Si Si O O O O O O Si O O Si Si O O O Si O O Si Si Si Si O O O Si Si O O O O O O O O O Si O Si O O O O O O Si Si Si O Si O Si O Si O O Si O Si Si O O O O O O O Hf O O O Hf O O O Hf O O O O Hf Hf Hf O Hf Hf Hf O Hf Hf O Hf O Hf Hf O O O Hf Hf O O O O O Hf O O O Hf O O O Hf Hf O Hf O Hf Hf O O O O O O O O O Hf O O O O O O O O Zr O O O O Pr O Zr O O O O Zr Pr Pr O O Zr Pr O O", "tags": "0010101110110011100001100000111101010111100011001100110001111111000011002121222112111212221121211121112122122111121222122221211111122211222212121111111111111111111111", "positions_angstrom": [[1.993, 1.491, 8.711], [4.124, 2.274, 7.314], [0.592, -0.035, 11.172], [9.264, 4.665, 5.79], [8.946, 9.274, 10.123], [5.684, 2.677, 5.283], [5.04, 9.989, 9.371], [2.329, 3.528, 11.089], [8.037, 1.211, 9.816], [8.797, 4.752, 7.345], [7.485, 1.886, 14.182], [0.459, 5.703, 9.412], [2.145, 7.383, 7.775], [10.11, 0.345, 8.467], [3.596, 8.939, 11.759], [4.874, 1.342, 13.382], [3.201, 3.512, 9.699], [0.971, 0.713, 7.704], [4.201, 2.12, 5.709], [4.209, 0.537, 5.347], [8.827, 8.846, 5.8], [2.124, 1.011, 15.392], [8.659, 10.473, 9.024], [0.707, 1.694, 6.421], [6.186, 9.282, 5.779], [2.077, 8.446, 6.542], [9.853, 7.606, 6.11], [4.667, 9.713, 6.167], [0.633, 0.429, 14.897], [9.859, 8.238, 12.236], [6.463, 5.855, 11.564], [6.853, 4.641, 9.244], [0.854, 7.152, 8.739], [7.185, 4.643, 10.872], [7.365, 2.613, 7.414], [2.861, 4.747, 12.007], [4.688, 10.034, 7.756], [2.404, 2.025, 11.722], [8.833, 4.985, 11.091], [0.849, 8.222, 9.937], [4.241, 6.285, 13.731], [10.065, 7.369, 7.736], [2.804, 2.816, 5.136], [7.881, 3.848, 8.331], [6.19, 8.983, 9.816], [6.737, 1.498, 10.719], [1.689, 9.894, 7.146], [1.978, 3.761, 7.413], [6.829, 3.057, 11.243], [3.712, 9.56, 10.267], [3.549, 8.567, 5.866], [7.71, 10.076, 7.803], [1.582, 0.727, 12.2], [10.078, 4.498, 10.108], [2.926, 2.761, 8.281], [8.186, 3.61, 5.117], [1.425, 3.113, 6.027], [2.701, 10.074, 12.651], [6.414, 0.89, 13.485], [6.956, 0.49, 11.996], [2.924, 6.175, 12.812], [5.426, 1.043, 9.87], [0.592, 1.222, 13.424], [10.373, 9.036, 10.924], [9.304, 6.249, 5.373], [7.235, 2.443, 5.791], [7.643, 9.903, 6.192], [7.726, 0.898, 5.501], [9.228, 3.426, 9.226], [0.708, 3.698, 10.938], [0.268, 4.088, 5.457], [0.856, 7.983, 5.558], [7.816, 4.485, 23.5], [8.921, 7.994, 19.777], [1.271, 2.732, 23.124], [4.837, 1.165, 16.177], [7.813, 0.986, 23.495], [-0.2, 9.733, 21.738], [9.186, 7.982, 22.025], [6.388, 0.97, 19.716], [6.31, 2.418, 17.707], [-0.202, 2.734, 21.736], [4.756, 8.127, 17.906], [6.382, 7.802, 19.181], [8.936, 4.473, 19.832], [2.523, 9.74, 21.54], [3.71, 8.011, 19.814], [1.272, 9.733, 23.126], [1.272, 6.232, 23.119], [6.523, 6.233, 23.127], [1.111, 4.498, 19.566], [2.335, 2.804, 19.518], [3.938, 7.985, 22.022], [2.197, 9.681, 19.459], [2.566, 7.985, 23.492], [7.455, 9.704, 19.411], [7.57, 6.171, 19.478], [6.103, 9.872, 17.775], [6.519, 2.732, 23.124], [8.688, 6.138, 17.766], [7.501, 2.768, 19.364], [-0.262, 4.455, 18.091], [0.123, 0.984, 23.552], [6.038, 6.958, 16.38], [2.566, 4.482, 23.49], [9.186, 0.983, 22.024], [-0.284, 0.946, 18.295], [5.375, 7.987, 23.552], [5.048, 2.732, 21.734], [3.483, 2.69, 17.81], [8.921, 0.965, 19.887], [3.584, 4.475, 19.922], [4.84, 1.014, 18.278], [2.525, 6.235, 21.536], [9.651, 7.749, 16.005], [5.051, 6.235, 21.738], [3.933, 0.982, 22.024], [0.125, 4.486, 23.55], [3.771, 6.352, 17.818], [7.774, 9.734, 21.541], [6.521, 9.733, 23.124], [9.184, 4.484, 22.025], [7.816, 7.983, 23.498], [8.005, 6.49, 15.722], [0.125, 7.98, 23.55], [2.405, 6.19, 19.35], [10.212, 7.946, 18.092], [0.767, 9.699, 17.873], [7.479, 4.563, 15.718], [8.892, 2.635, 17.873], [6.45, 4.602, 19.11], [7.773, 6.233, 21.542], [-0.2, 6.233, 21.73], [5.374, 4.483, 23.549], [0.935, 2.653, 17.954], [9.295, 5.887, 14.198], [3.937, 4.483, 22.02], [5.372, 0.983, 23.55], [2.519, 2.729, 21.537], [2.565, 0.985, 23.5], [3.413, 4.108, 15.521], [7.77, 2.737, 21.54], [0.813, 6.224, 17.829], [5.052, 9.734, 21.731], [1.167, 7.919, 19.601], [2.102, 2.984, 16.187], [3.567, 9.828, 18.001], [6.319, 10.091, 14.501], [10.0, 1.047, 15.864], [7.272, 7.537, 14.054], [5.206, 4.473, 16.95], [1.587, 6.399, 13.7], [4.022, 0.176, 14.817], [2.91, 7.462, 11.756], [4.975, 8.77, 12.606], [8.724, 9.912, 17.856], [3.655, 1.079, 19.927], [5.343, 7.729, 14.498], [9.137, 3.606, 14.465], [7.444, 0.791, 16.314], [0.308, 4.024, 15.998], [4.152, 8.823, 15.656], [0.025, 7.502, 14.12], [7.202, 8.036, 11.624], [1.139, 0.948, 19.723], [0.725, 9.377, 14.581]]}, "notes_on_the_results": {"known_limit": "Where our DFT code holds a lanthanide's 4f shell in the core, it uses pslibrary's PAW files with an added f projector. That projector was set by agreement with VASP, so a repeat in VASP isn't wholly independent. "}, "run_times": ["melt and quench of 2 cells with the learned potential PET-MAD, 64 runs (166 atoms): 2,256 to 5,454 s each on 4 vCPUs (AMD EPYC, Intel Xeon).", "r²SCAN relaxation in our DFT code, 128 runs (166 atoms): 138 to 1,035 s each on 16 vCPUs (AMD EPYC, Intel Xeon).", "HSE06 single point in our DFT code, 4 runs (166 atoms): 427 to 1,024 s each on 16 vCPUs (AMD EPYC, Intel Xeon)."]}